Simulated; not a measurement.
{"formula": "C12H19NNiSi", "space_group": "P-1", "property": "spin–orbit splittings at the band edges", "method": {"name": "r²SCAN with spin–orbit coupling", "program": "dft", "known_error": "In our tests on 11 semiconductors with no atom heavier than tellurium, r²SCAN's split-off energies were typically 5% under the measured ones (in Carrier and Wei, arXiv:cond-mat/0403409), while its gaps are usually too narrow, and its spin splittings have had only one test against measurement (Sakano et al., arXiv:1205.3005)."}, "notes": ["The bands, and so the gap, were made self-consistent with spin–orbit coupling, with no atom moved.", "The crystal has an inversion, which with time reversal keeps every level twofold, so no band's spins are split.", "Coordinates of k are in the reciprocal axes of the conventional cell.", "The remaining notes are on the crystal's structure and ground state.", "In a crystal of molecules, the gap in r²SCAN+rVV10 was typically 35 to 45% narrower than by G₀W₀ in our tests."], "structure": {"cell": {"a": 6.622, "b": 8.465, "c": 11.24, "alpha": 99.29, "beta": 91.02, "gamma": 93.64}, "sites": [["N", "2i", 0.2469, 0.2256, 0.2478], ["H", "2i", 0.0031, 0.0752, 0.8853], ["H", "2i", 0.0444, 0.5251, 0.405], ["H", "2i", 0.0521, 0.1762, 0.4439], ["H", "2i", 0.0724, 0.9904, 0.3471], ["H", "2i", 0.124, 0.7208, 0.3803], ["H", "2i", 0.2127, 0.0332, 0.4857], ["H", "2i", 0.2379, 0.2218, 0.7093], ["H", "2i", 0.2704, 0.5575, 0.3284], ["H", "2i", 0.2921, 0.9997, 0.9698], ["H", "2i", 0.3307, 0.5015, 0.0137], ["H", "2i", 0.3458, 0.386, 0.4702], ["H", "2i", 0.3779, 0.4085, 0.7246], ["H", "2i", 0.3531, 0.3081, 0.8499], ["H", "2i", 0.3996, 0.9357, 0.2346], ["H", "2i", 0.3972, 0.9138, 0.7465], ["H", "2i", 0.4626, 0.018, 0.6265], ["H", "2i", 0.432, 0.6494, 0.6138], ["H", "2i", 0.4857, 0.7538, 0.4924], ["H", "2i", 0.5027, 0.7389, 0.906], ["Ni", "2i", 0.0708, 0.6881, 0.9066], ["Si", "2i", 0.0314, 0.4362, 0.8075], ["C", "2i", 0.1066, 0.8436, 0.0759], ["C", "2i", 0.113, 0.261, 0.1881], ["C", "2i", 0.1187, 0.6819, 0.0935], ["C", "2i", 0.116, 0.5937, 0.3407], ["C", "2i", 0.1555, 0.0851, 0.41], ["C", "2i", 0.2638, 0.8842, -0.0022], ["C", "2i", 0.2812, 0.6216, 0.0196], ["C", "2i", 0.2732, 0.3351, 0.7705], ["C", "2i", 0.3317, 0.1594, 0.3471], ["C", "2i", 0.3748, 0.7478, 0.9644], ["C", "2i", 0.4466, 0.2948, 0.4331], ["C", "2i", 0.4767, 0.0327, 0.2981]], "relaxed_in": "r²SCAN+rVV10", "starting_structure": "a measured one from the Crystallography Open Database"}, "values": {"r²SCAN_gap_without_the_coupling_eV": 2.73, "r²SCAN_gap_with_the_coupling_eV": 2.72, "valence_top_at": "zone-boundary point k = (0.5, −0.5, 0.5)", "conduction_bottom_at": "zone-boundary point k = (0, 0.5, 0)", "valence_spin_splitting_meV": 0, "valence_spin_splitting_coefficient_α_eV_Å": 0, "conduction_spin_splitting_meV": 0, "conduction_spin_splitting_coefficient_α_eV_Å": 0}, "ground_state": {"method": "r²SCAN+rVV10", "program": "dft", "energy_above_hull_meV_per_atom": 194, "magnetic_order": "none"}, "notes_on_the_results": {"notes": ["Without the coupling, neither edge is a threefold level that lies clear of the other bands, so no split-off energy is given."]}, "run_times": {"this_property": ["r²SCAN single point, 2 runs (68 atoms): 12 s (18 k-points) and 63 s (72 k-points) on 16 vCPUs (Intel Xeon).", "r²SCAN single point with band energies, 2 runs (68 atoms, 18 k-points): 18 s (bands at 31 k-points) and 32 s (bands at 79 k-points) on 16 vCPUs (Intel Xeon).", "r²SCAN+SOC single point with band energies (68 atoms, 18 k-points, with a search for the band edges over many further k-points): 45 s on 16 vCPUs (AMD EPYC).", "Together these used 45 vCPU-minutes."]}}